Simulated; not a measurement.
{"formula": "DyMo6S8", "space_group": "R-3", "property": "electric field gradients and quadrupole couplings", "method": {"name": "r²SCAN", "program": "our DFT code", "known_error": "In our tests on 74 crystals, 83 quadrupole couplings of various elements lay typically 10% from the measured ones, and within 25% four times in five, though small ones can be far off."}, "notes": ["The gradients are for atoms at rest. Vzz is the tensor's principal value of largest size. A coupling is the size of eQVzz/h, for the isotope's tabulated quadrupole moment Q (Stone, IAEA, INDC(NDS)-0833, 2021). A site's number counts its element's sites in the structure's order.", "In our tests on five metals of lanthanides with 4f in the core, each relaxed in both codes, our DFT code's and VASP's gradients at atoms other than the lanthanide and Pt differed by up to a quarter, and small ones and their asymmetries by more.", "Any hyperfine field from the 4f moments of Dy is left out.", "The remaining notes are on the crystal's structure and ground state.", "Dy is calculated as trivalent, with its 4f electrons held in the core, so their moment and levels are left out. Its PAW file is pslibrary's, regenerated with an added f projector that was set by agreement with VASP."], "caution": "Some of these results are doubtful; see the notes after them.", "values": {"sites": {"Dy": {"Vzz_1e21_V_per_m2": null}, "Mo": {"Vzz_1e21_V_per_m2": 3.68, "asymmetry": 0.78, "isotope": "95Mo", "quadrupole_coupling_size_MHz": 1.96, "highest_NQR_line_MHz": 0.537}, "S1": {"Vzz_1e21_V_per_m2": 1.09, "asymmetry": 0.0, "Vzz_axis": "along c", "isotope": "33S", "quadrupole_coupling_size_MHz": 1.82, "highest_NQR_line_MHz": 0.912}, "S2": {"Vzz_1e21_V_per_m2": -3.71, "asymmetry": 0.29, "Vzz_axis": "at 57° to its shortest bond (to Mo)", "isotope": "33S", "quadrupole_coupling_size_MHz": 6.23, "highest_NQR_line_MHz": 3.16}}}, "structure": {"cell": {"a": 9.125, "c": 11.322}, "sites": [["Dy", "3a", 0, 0, 0], ["Mo", "18f", 0.0179, 0.1757, 0.4024], ["S", "6c", 0, 0, 0.2383], ["S", "18f", 0.0022, 0.6221, 0.7489]], "relaxed_in": "r²SCAN", "starting_structure": "a calculated one from the Materials Project"}, "ground_state": {"method": "r²SCAN", "program": "our DFT code", "energy_above_hull_meV_per_atom": 0, "magnetic_order_without_4f_moments": "none"}, "notes_on_the_results": {"notes": ["In 10²¹ V/m², Vzz comes out as −21.0 (asymmetry 0.00) at Dy. That isn't given as a value, since the 4f electrons are frozen as a round shell, which leaves out their own gradient.", "By Löwdin's projections, S1's p orbital along the axis of Vzz holds 1.49 electrons, and the two across it 1.53 each on average; S2's p orbital along the axis of Vzz holds 1.58 electrons, and the two across it 1.49 each on average. These counts move charge from anions to cations, so they compare only between sites with like neighbours, and to about 0.03 electron. In our tests an imbalance of under 0.2 electron followed the gradient poorly.", "At Mo, a coarser mesh of k-points may change the gradient by up to a quarter, or by 0.04 × 10²¹ V/m² where it is small.", "The remaining notes are on the crystal's structure and ground state.", "The ground state's Fermi level lies about 0.2 eV below a gap of about 1.1 eV, with 1 hole between them for every 15 atoms."]}, "run_times": {"this_property": ["Our DFT code, r²SCAN single point with electric field gradients, 2 runs (15 atoms): 11 s (686 k-points) and 11 s (432 k-points) on 16 vCPUs (AMD EPYC).", "Our DFT code, r²SCAN single point (15 atoms, 432 k-points): 16 s on 16 vCPUs (AMD EPYC).", "Together these used 10 vCPU-minutes."]}}